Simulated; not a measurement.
{"formula": "Ba2Pd5As3", "space_group": "Ibam", "property": "Bader charges", "method": {"name": "r²SCAN, with Bader's analysis of the density", "program": "our DFT code", "known_error": "In our tests on over 100 crystals, our DFT code's and VASP's mean charges of an element differed by 0.01 e in the median, and by about 0.3 e at most, in perchlorates, where our DFT code's match a calculation with all the electrons."}, "notes": ["Sites are numbered by element in the order of the structure's list, and are given only where an element's atoms differ by 0.05 e or more.", "A Bader charge is not an oxidation state: in a salt it's usually smaller, and in an alloy it also counts how the atoms share the space.", "Our own script averages the atoms' charges, and gives any maximum of the density on a bond between two like atoms of a non-metal or metalloid to those atoms.", "Electrons between the atoms, as in an electride, count as an atom's unless the density has a maximum there."], "values": {"mean_charges_e": {"Ba": 1.31, "Pd": -0.35, "As": -0.3}, "charges_of_unlike_sites_e": {"Pd1": -0.24, "Pd2": -0.35, "Pd3": -0.4, "As1": -0.24, "As2": -0.32}, "mean_basin_volumes_Å3": {"Ba": 24.3, "Pd": 20.4, "As": 20.5}}, "structure": {"cell": {"a": 10.109, "b": 12.771, "c": 6.572}, "sites": [["Ba", "8j", 0.2462, 0.3708, 0], ["Pd", "4a", 0, 0, 0.25], ["Pd", "8g", 0, 0.2257, 0.25], ["Pd", "8j", 0.1171, 0.6157, 0], ["As", "4b", 0.5, 0, 0.25], ["As", "8j", 0.1279, 0.1205, 0]], "relaxed_in": "r²SCAN", "starting_structure": "a calculated one from the Alexandria database"}, "ground_state": {"method": "r²SCAN", "program": "our DFT code", "energy_above_hull_meV_per_atom": 58, "magnetic_order": "none"}, "run_times": {"this_property": ["Our DFT code, r²SCAN single point with Bader charges (20 atoms, 256 k-points): 45 s on 16 vCPUs (Intel Xeon)."]}}